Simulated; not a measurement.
{"formula": "MgZn", "space_group": "Cmmm", "property": "relaxed structure and formation energy", "method": {"name": "r²SCAN", "program": "dft", "known_error": "On alloys and other crystals with few anions or none in our tests, it missed measured formation enthalpies by 0.05 eV per atom and volumes by 1.5% on average. Its competing phases and elements may have used any of our builds. Put on one zero, their energies agreed within 0.13 meV per atom in nine of ten, but about one magnetic run in fifty ended in another state."}, "notes": ["A learned potential took the relaxation's first steps, and DFT finished it. No distortion of lower symmetry was looked for, except any that an order of spins or orbitals brings, so the crystal may be unstable against one.", "The hull is built from a list of measured and predicted phases of these elements, in the same method. Most of those were relaxed by a learned potential and then loosely by DFT, which in a few left the potential's cell as it was.", "The states at the Fermi level are averaged over about 0.1 eV.", "The formation energy is relative to hcp Mg and hcp Zn."], "values": {"formation_energy_eV_per_atom": -0.079, "energy_above_hull_meV_per_atom": 44, "cohesive_energy_eV_per_atom": 1.67, "band_gap_eV": 0.0, "states_at_fermi_level_per_eV_per_atom": 0.31, "unenhanced_sommerfeld_coefficient_mJ_per_K2_per_mol_of_atoms": 0.72, "density_g_per_cm3": 4.27, "volume_Å3_per_atom": 17.42, "magnetic_order": "none", "dimensions_of_bonding": 3, "is_polar": false, "nearest_neighbours_Å": {"Zn–Zn": 2.64, "Mg–Zn": 2.85}, "neighbours": {"Mg": "8 Zn (4 at 2.85 and 4 at 2.88 Å) and 5 Mg (3 at 3.06 and 2 at 3.26 Å)", "Zn": "3 Zn (1 at 2.64 and 2 at 3.06 Å) and 8 Mg (4 at 2.85 and 4 at 2.88 Å)"}, "lowest_mixture_of_other_formulas": [{"formula": "MgZn2", "space_group": "P6_3/mmc", "share_of_atoms": 0.75, "formation_energy_eV_per_atom": -0.165, "structure_is_from": "the Materials Project"}, {"formula": "Mg", "share_of_atoms": 0.25}], "energy_above_that_mixture_meV_per_atom": 44}, "measured": ["Measured on MgZn (phase not stated): band gap 0 eV (metallic, no gap).", "Measured on MgZn (oP4 (AuCd type), Pmma): band gap 0 eV (a metal, no gap).", "Measured on MgZn (phase not stated): formation enthalpy -17.6 kJ/mol, or -0.0912 eV/atom.", "Measured on MgZn (phase not stated): formation enthalpy -4 kcal/mol (298 K).", "Measured on MgZn (phase not stated): formation enthalpy -17.6 kJ/mol."], "structure": {"cell": {"a": 6.447, "b": 7.063, "c": 3.061}, "sites": [["Mg", "4i", 0, 0.2163, 0], ["Zn", "4h", 0.295, 0, 0.5]], "relaxed_in": "r²SCAN", "before_relaxation": {"source": "a calculated one from the Alexandria database", "space_group": "Cmmm", "cell": {"a": 6.587, "b": 7.206, "c": 3.047}, "sites": [["Mg", "4i", 0, 0.2132, 0], ["Zn", "4h", 0.2975, 0, 0.5]]}}, "notes_on_the_results": {"notes": ["Another structure of this formula, one built by analogy with a form of MgCo, in space group Fd-3m, lies 42 meV per atom below the crystal. That structure has a formation energy of −0.121 eV per atom and 17.7 Å³ per atom, and is listed with 24 atoms in its primitive cell. On its own mesh of k-points, that structure's gap is zero in r²SCAN.", "No lower state came from starting with parallel spins."]}, "run_times": {"relaxation_and_ground_state": ["The learned potential PET-MAD, first guess at the structure, which DFT may not use (4 atoms): 11 s on 4 vCPUs (Intel Xeon).", "r²SCAN single point, 4 runs (4 atoms): from 7 s (128 k-points, spin-polarised) to 9 s (432 k-points, spin-polarised, light settings) on 4 vCPUs (Intel Xeon), summing to 33 s.", "r²SCAN relaxation (4 atoms, 576 k-points, 6 steps): 14 s on 4 vCPUs (Intel Xeon).", "r²SCAN relaxation (4 atoms, 3,136 k-points, 5 steps): 8 s on 16 vCPUs (Intel Xeon).", "r²SCAN single point with band energies (4 atoms, 640 k-points, bands at 472 k-points): 19 s on 4 vCPUs (Intel Xeon).", "Together these used 7.3 vCPU-minutes."]}}